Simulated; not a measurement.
{"formula": "LiMnPO4", "space_group": "Pnma", "property": "the electronic and static permittivities, Born charges and optical vibrations at Γ", "method": {"name": "the dielectric response, starting from the crystal as relaxed in HSE06+D3", "program": "our DFT code", "run_in": "HSE06+D3", "as_run": ["Our DFT code calculated the response to a field and the vibrations at Γ by perturbation theory in HSE06+D3, for the relaxed crystal, in its magnetic order. The force constants come from a coarser k-mesh than usual, on which soft polar vibrations come out too soft."], "by_quantity": ["birefringence: HSE06+D3, of the electrons alone, at long wavelengths; in size", "refractive index: HSE06+D3, of the electrons alone, at long wavelengths"], "in_general": "Perturbation theory gives the electronic permittivity and, except in most magnets, the Born charges. Where it can't take the ground state's functional, another stands in. Harmonic vibrations give the ions' part. Against measurements, r²SCAN's electronic permittivity was typically 5% off (HSE06's 2%), at worst 31% high or 66% low, and the top frequency 3%. Across 120 crystals, r²SCAN's static permittivity was typically 4% off below 20, and 21% above. Our DFT code gives the electrons' response and force constants. A repeat uses VASP. Our own scripts take slopes where runs give only forces or Berry phases, impose symmetry and sum rules, find the modes, and apply Gonze and Lee's formulas."}, "notes": ["Our DFT code calculated the response to a field and the vibrations at Γ by perturbation theory in HSE06+D3, for the relaxed crystal, in its magnetic order. The force constants come from a coarser k-mesh than usual, on which soft polar vibrations come out too soft."], "caution": "Some of these results are doubtful; see the notes after them.", "structure": {"cell": {"a": 10.388, "b": 6.051, "c": 4.684}, "sites": [["Li", "4a", 0, 0, 0], ["Mn", "4c", 0.2183, 0.25, 0.4677], ["P", "4c", 0.41, 0.25, 0.9062], ["O", "4c", 0.0468, 0.25, 0.7186], ["O", "4c", 0.4067, 0.25, 0.2301], ["O", "8d", 0.1595, 0.5478, 0.2736]], "relaxed_in": "HSE06+D3", "starting_structure": "a measured one from the Crystallography Open Database"}, "values": {"electronic_permittivity": 2.82, "static_permittivity": 9.4, "refractive_index": 1.678, "birefringence": 0.017, "lowest_optical_vibration_at_Γ_in_cm⁻¹": 85, "highest_vibration_at_Γ_without_the_longitudinal_shift_in_cm⁻¹": 1160, "highest_vibration_at_Γ_with_the_longitudinal_shift_in_cm⁻¹": 1199}, "notes_on_the_results": {"notes": ["Electronic permittivity ε∞, with the ions held: 2.84 along a, 2.82 along b and 2.79 along c, with a mean of 2.82. Well below the gap and above the vibrations, the mean gives a refractive index of 1.678, and the birefringence is 0.017.", "Born charges in e, as means over directions: Li +1.11 (principal values +0.83, +1.16 and +1.35), Mn +2.42 (principal values +2.13, +2.51 and +2.61), P +3.36, O1 −1.70 (principal values −2.42, −1.41 and −1.27), O2 −1.67 (principal values −2.43, −1.37 and −1.20), O3 −1.76 (principal values −2.43, −1.66 and −1.19).", "Static permittivity, with the ions free and the cell held: 9.44 along a, 10.4 along b and 8.21 along c, with a mean of 9.35. Of the 6.53 that the ions add to the mean, 1.42 comes from the vibration at 128 cm⁻¹ (kinetic energy 78% Li and 17% O) and 1.15 from that at 233 cm⁻¹ (39% Mn, 31% O and 21% Li). The lowest vibration that adds 0.1 or more is at 125 cm⁻¹ (49% O, 24% P and 17% Li), and adds 0.33. The polar vibrations' mean frequency, weighted by what each adds and taken over inverse squares, is 192 cm⁻¹.", "Optical vibrations at Γ, without the longitudinal shift, run from 85 to 1160 cm⁻¹, and number 81. The lowest one's kinetic energy is 44% O, 26% P and 23% Mn, and the highest one's 56% O and 43% P. With the field that a long polar wave brings, the highest frequency in any direction is 1199 cm⁻¹."], "on_the_method": {"caveats": ["D3's coefficients change steeply with this crystal's size, which may have given it a false cell, energy, modulus or magnetic order."]}}, "run_times": {"this_calculation": ["Our DFT code, HSE06+D3 DFPT Γ-point phonons with their ground state (28 atoms, 18 k-points, spin-polarised): 48 min on 32 vCPUs (AMD EPYC).", "Our DFT code, HSE06 single point (28 atoms, 12 k-points, spin-polarised): 64 s on 16 vCPUs (AMD EPYC).", "Our DFT code, HSE06 DFPT permittivity and Born charges with their ground state (28 atoms, 12 k-points, spin-polarised): 5.2 min on 32 vCPUs (AMD EPYC).", "Together these used 29 vCPU-hours."]}}